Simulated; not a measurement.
{"material": "amorphous Si₀.₉Al₀.₁O₁.₆₇N₀.₁₉ on 4H-SiC", "family": "amorphous insulators on GaN and silicon carbide", "design": {"channel": "4H-SiC", "host": "Si", "guest": "Al", "share": 0.1, "nitrogen": 0.1}, "what": "one periodic stack of amorphous Si₀.₉Al₀.₁O₁.₆₇N₀.₁₉ and 4H-SiC(0001), with two interfaces", "formula": "Al4C120H24N8O76Si155", "method": "Quenched from the melt with the learned potential PET-MAD, and partly relaxed in r²SCAN with the channel's inner planes held. The barriers use this stack's line-up, HSE06 edges for the channel, and dielectric-dependent PBE0 edges for the vibrating glass. The channel is two mirrored halves, whose backs are capped with hydrogen and face each other across a gap.", "check_against_measurements": {"summary": "Barriers for holes were compared with 18 photoemission values from three groups, mostly of simple oxides on GaN. A change of insulator within one group's values was 0.63 eV off, against 1.03 eV for predicting no change, but among the metal oxides alone it was hardly better than predicting no change. Barriers for electrons failed the same check (1.6 eV off, no better than no change), and oxynitrides, the interface's own dipole and the other properties are unchecked.", "properties": {"barrier for holes": {"bar": "missed, with an error in a change of 0.63 eV, where 0.5 was allowed and predicting no change gives 1.03", "least_change_taken_as_resolved": "0.65 eV"}}, "failed": {"barrier for electrons": "an error in a change of 1.63 eV, against a bar of 0.50 and 1.60 for predicting no change"}}, "known_limit": "Against 12 measured cases on GaN and SiC, ten of this method's conduction edges were within about 0.8 eV, as often high as low. MgO's was about 3 eV too low, and that of an oxide of Al and Ti 1.5 eV too high. So a change in the barrier for electrons between insulators was no better than predicting none.", "caveats": ["By our own rule, a cell is partly crystallised if its cations' strongest Bragg peak is over half a perfect crystal's. Glassy ones have 0.15 to 0.4 of it, and some lie between.", "The hybrid's gaps of these glasses can miss those of real films by about 2 eV either way. Silica's is 9.9 eV against a measured 8.9 (Afanas'ev and Stesmans, 2000), and MgO's barriers on GaN are 2.3 eV for holes and 0.1 for electrons, against a measured 1.2 and 2.8 (Supardan and colleagues, 2019)."], "against_photoemission": "This very pair wasn't compared. In the check's SiO₂ on 4H-SiC, the insulator's conduction edge over the channel's valence edge is 0.13 eV above one group's measured value, and the barrier for holes is 0.88 eV above one group's measured value. Nitrogen moves the valence edge, and this design may miss by another amount.", "quench_ps": 13.8, "partly_crystallised": false, "strongest_bragg_peak_of_the_cations": 0.242, "barriers_ev": {"electrons": 2.972, "holes": 1.98}, "r2scan_gap_at_one_k_point_ev": 0.746, "largest_force_left_ev_angstrom": 0.037, "structure_from_learned_potential": {"lattice_angstrom": [[9.228, 5.328, 0.0], [-9.228, 5.328, 0.0], [0.0, 0.0, 45.497]], "sites_fractional": [["Si", 0.0013, 0.4955, 0.604], ["Si", 0.1605, 0.8298, 0.602], ["Si", 0.9954, 0.004, 0.6059], ["Si", 0.1719, 0.345, 0.6028], ["Si", 0.3387, 0.6703, 0.6013], ["Si", 0.3336, 0.167, 0.5959], ["Si", 0.5069, 0.5078, 0.6033], ["Si", 0.6703, 0.8301, 0.6017], ["Si", 0.5005, 0.9938, 0.6024], ["Si", 0.6649, 0.3267, 0.6014], ["Si", 0.8334, 0.666, 0.6005], ["Si", 0.8266, 0.1631, 0.6008], ["C", 0.1661, 0.6648, 0.589], ["C", 0.3327, 0.9981, 0.5894], ["C", 0.1663, 0.1695, 0.5912], ["C", 0.3394, 0.5036, 0.5883], ["C", 0.5043, 0.8334, 0.5875], ["C", 0.5005, 0.3359, 0.5895], ["C", 0.668, 0.6656, 0.5865], ["C", 0.8336, 0.9998, 0.5886], ["C", 0.6614, 0.1622, 0.5865], ["C", 0.8345, 0.4967, 0.5895], ["C", 0.999, 0.8383, 0.5891], ["C", 0.9992, 0.3306, 0.5887], ["Si", 0.1659, 0.6656, 0.5473], ["Si", 0.3335, 0.9994, 0.5466], ["Si", 0.1655, 0.1668, 0.5472], ["Si", 0.3349, 0.5012, 0.547], ["Si", 0.5014, 0.8337, 0.5466], ["Si", 0.5005, 0.3346, 0.5466], ["Si", 0.6663, 0.6666, 0.5462], ["Si", 0.8333, 0.9994, 0.5471], ["Si", 0.6658, 0.1654, 0.5462], ["Si", 0.8342, 0.4992, 0.5473], ["Si", 0.9992, 0.8347, 0.5473], ["Si", 0.9998, 0.3333, 0.5472], ["C", 0.1667, 0.5, 0.5333], ["C", 0.3333, 0.8333, 0.5333], ["C", 0.1667, 1.0, 0.5333], ["C", 0.3333, 0.3333, 0.5333], ["C", 0.5, 0.6667, 0.5333], ["C", 0.5, 0.1667, 0.5333], ["C", 0.6667, 0.5, 0.5333], ["C", 0.8333, 0.8333, 0.5333], ["C", 0.6667, 1.0, 0.5333], ["C", 0.8333, 0.3333, 0.5333], ["C", 0.0, 0.6667, 0.5333], ["C", 0.0, 0.1667, 0.5333], ["Si", 0.1667, 0.5, 0.4916], ["Si", 0.3333, 0.8333, 0.4916], ["Si", 0.1667, 1.0, 0.4916], ["Si", 0.3333, 0.3333, 0.4916], ["Si", 0.5, 0.6667, 0.4916], ["Si", 0.5, 0.1667, 0.4916], ["Si", 0.6667, 0.5, 0.4916], ["Si", 0.8333, 0.8333, 0.4916], ["Si", 0.6667, 1.0, 0.4916], ["Si", 0.8333, 0.3333, 0.4916], ["Si", 0.0, 0.6667, 0.4916], ["Si", 0.0, 0.1667, 0.4916], ["C", 0.1667, 0.6667, 0.4778], ["C", 0.3333, 0.0, 0.4778], ["C", 0.1667, 0.1667, 0.4778], ["C", 0.3333, 0.5, 0.4778], ["C", 0.5, 0.8333, 0.4778], ["C", 0.5, 0.3333, 0.4778], ["C", 0.6667, 0.6667, 0.4778], ["C", 0.8333, 0.0, 0.4778], ["C", 0.6667, 0.1667, 0.4778], ["C", 0.8333, 0.5, 0.4778], ["C", 0.0, 0.8333, 0.4778], ["C", 0.0, 0.3333, 0.4778], ["Si", 0.1667, 0.6667, 0.4363], ["Si", 0.3333, 0.0, 0.4363], ["Si", 0.1667, 0.1667, 0.4363], ["Si", 0.3333, 0.5, 0.4363], ["Si", 0.5, 0.8333, 0.4363], ["Si", 0.5, 0.3333, 0.4363], ["Si", 0.6667, 0.6667, 0.4363], ["Si", 0.8333, 0.0, 0.4363], ["Si", 0.6667, 0.1667, 0.4363], ["Si", 0.8333, 0.5, 0.4363], ["Si", 0.0, 0.8333, 0.4363], ["Si", 0.0, 0.3333, 0.4363], ["C", 1.0, 0.5, 0.4226], ["C", 0.1667, 0.8333, 0.4226], ["C", 0.0, 0.0, 0.4226], ["C", 0.1667, 0.3333, 0.4226], ["C", 0.3333, 0.6667, 0.4226], ["C", 0.3333, 0.1667, 0.4226], ["C", 0.5, 0.5, 0.4226], ["C", 0.6667, 0.8333, 0.4226], ["C", 0.5, 1.0, 0.4226], ["C", 0.6667, 0.3333, 0.4226], ["C", 0.8333, 0.6667, 0.4226], ["C", 0.8333, 0.1667, 0.4226], ["Si", 1.0, 0.5, 0.381], ["Si", 0.1667, 0.8333, 0.381], ["Si", 0.0, 0.0, 0.381], ["Si", 0.1667, 0.3333, 0.381], ["Si", 0.3333, 0.6667, 0.381], ["Si", 0.3333, 0.1667, 0.381], ["Si", 0.5, 0.5, 0.381], ["Si", 0.6667, 0.8333, 0.381], ["Si", 0.5, 1.0, 0.381], ["Si", 0.6667, 0.3333, 0.381], ["Si", 0.8333, 0.6667, 0.381], ["Si", 0.8333, 0.1667, 0.381], ["C", 0.1667, 0.6667, 0.3671], ["C", 0.3333, 0.0, 0.3671], ["C", 0.1667, 0.1667, 0.3671], ["C", 0.3333, 0.5, 0.3671], ["C", 0.5, 0.8333, 0.3671], ["C", 0.5, 0.3333, 0.3671], ["C", 0.6667, 0.6667, 0.3671], ["C", 0.8333, 0.0, 0.3671], ["C", 0.6667, 0.1667, 0.3671], ["C", 0.8333, 0.5, 0.3671], ["C", 0.0, 0.8333, 0.3671], ["C", 0.0, 0.3333, 0.3671], ["H", 0.1667, 0.6667, 0.3436], ["H", 0.3333, 0.0, 0.3436], ["H", 0.1667, 0.1667, 0.3436], ["H", 0.3333, 0.5, 0.3436], ["H", 0.5, 0.8333, 0.3436], ["H", 0.5, 0.3333, 0.3436], ["H", 0.6667, 0.6667, 0.3436], ["H", 0.8333, 0.0, 0.3436], ["H", 0.6667, 0.1667, 0.3436], ["H", 0.8333, 0.5, 0.3436], ["H", 0.0, 0.8333, 0.3436], ["H", 0.0, 0.3333, 0.3436], ["Si", 0.0053, 0.5046, 0.9968], ["Si", 0.168, 0.8388, 0.0002], ["Si", 0.9991, 0.0026, 0.0018], ["Si", 0.1634, 0.3354, 0.9996], ["Si", 0.3408, 0.6702, 0.9998], ["Si", 0.33, 0.1689, 0.0017], ["Si", 0.5047, 0.5039, 0.999], ["Si", 0.6704, 0.8364, 0.0004], ["Si", 0.4969, 0.0, 0.0005], ["Si", 0.6624, 0.3377, 0.9986], ["Si", 0.838, 0.6721, 0.999], ["Si", 0.8304, 0.1706, 0.9984], ["C", 0.1705, 0.6695, 0.0128], ["C", 0.3335, 0.0033, 0.0146], ["C", 0.1644, 0.1703, 0.0142], ["C", 0.3351, 0.5005, 0.0128], ["C", 0.5039, 0.8367, 0.0139], ["C", 0.4989, 0.3364, 0.014], ["C", 0.6693, 0.669, 0.0137], ["C", 0.8325, 0.0057, 0.0141], ["C", 0.6643, 0.1702, 0.0123], ["C", 0.8357, 0.5024, 0.0115], ["C", 0.0015, 0.8363, 0.0149], ["C", 0.9978, 0.3364, 0.0128], ["Si", 0.167, 0.6666, 0.0547], ["Si", 0.3332, 0.0003, 0.0557], ["Si", 0.166, 0.1674, 0.0556], ["Si", 0.3337, 0.4999, 0.0549], ["Si", 0.5007, 0.8338, 0.0554], ["Si", 0.5002, 0.3342, 0.0554], ["Si", 0.6673, 0.6669, 0.0551], ["Si", 0.8329, 0.0013, 0.0554], ["Si", 0.6665, 0.1676, 0.0547], ["Si", 0.8342, 0.5006, 0.0542], ["Si", 0.0001, 0.8333, 0.0556], ["Si", 0.9993, 0.3341, 0.0547], ["C", 0.1667, 0.5, 0.0691], ["C", 0.3333, 0.8333, 0.0691], ["C", 0.1667, 1.0, 0.0691], ["C", 0.3333, 0.3333, 0.0691], ["C", 0.5, 0.6667, 0.0691], ["C", 0.5, 0.1667, 0.0691], ["C", 0.6667, 0.5, 0.0691], ["C", 0.8333, 0.8333, 0.0691], ["C", 0.6667, 1.0, 0.0691], ["C", 0.8333, 0.3333, 0.0691], ["C", 0.0, 0.6667, 0.0691], ["C", 0.0, 0.1667, 0.0691], ["Si", 0.1667, 0.5, 0.1107], ["Si", 0.3333, 0.8333, 0.1107], ["Si", 0.1667, 1.0, 0.1107], ["Si", 0.3333, 0.3333, 0.1107], ["Si", 0.5, 0.6667, 0.1107], ["Si", 0.5, 0.1667, 0.1107], ["Si", 0.6667, 0.5, 0.1107], ["Si", 0.8333, 0.8333, 0.1107], ["Si", 0.6667, 1.0, 0.1107], ["Si", 0.8333, 0.3333, 0.1107], ["Si", 0.0, 0.6667, 0.1107], ["Si", 0.0, 0.1667, 0.1107], ["C", 0.1667, 0.6667, 0.1245], ["C", 0.3333, 0.0, 0.1245], ["C", 0.1667, 0.1667, 0.1245], ["C", 0.3333, 0.5, 0.1245], ["C", 0.5, 0.8333, 0.1245], ["C", 0.5, 0.3333, 0.1245], ["C", 0.6667, 0.6667, 0.1245], ["C", 0.8333, 0.0, 0.1245], ["C", 0.6667, 0.1667, 0.1245], ["C", 0.8333, 0.5, 0.1245], ["C", 0.0, 0.8333, 0.1245], ["C", 0.0, 0.3333, 0.1245], ["Si", 0.1667, 0.6667, 0.166], ["Si", 0.3333, 0.0, 0.166], ["Si", 0.1667, 0.1667, 0.166], ["Si", 0.3333, 0.5, 0.166], ["Si", 0.5, 0.8333, 0.166], ["Si", 0.5, 0.3333, 0.166], ["Si", 0.6667, 0.6667, 0.166], ["Si", 0.8333, 0.0, 0.166], ["Si", 0.6667, 0.1667, 0.166], ["Si", 0.8333, 0.5, 0.166], ["Si", 0.0, 0.8333, 0.166], ["Si", 0.0, 0.3333, 0.166], ["C", 1.0, 0.5, 0.1797], ["C", 0.1667, 0.8333, 0.1797], ["C", 0.0, 0.0, 0.1797], ["C", 0.1667, 0.3333, 0.1797], ["C", 0.3333, 0.6667, 0.1797], ["C", 0.3333, 0.1667, 0.1797], ["C", 0.5, 0.5, 0.1797], ["C", 0.6667, 0.8333, 0.1797], ["C", 0.5, 1.0, 0.1797], ["C", 0.6667, 0.3333, 0.1797], ["C", 0.8333, 0.6667, 0.1797], ["C", 0.8333, 0.1667, 0.1797], ["Si", 1.0, 0.5, 0.2214], ["Si", 0.1667, 0.8333, 0.2214], ["Si", 0.0, 0.0, 0.2214], ["Si", 0.1667, 0.3333, 0.2214], ["Si", 0.3333, 0.6667, 0.2214], ["Si", 0.3333, 0.1667, 0.2214], ["Si", 0.5, 0.5, 0.2214], ["Si", 0.6667, 0.8333, 0.2214], ["Si", 0.5, 1.0, 0.2214], ["Si", 0.6667, 0.3333, 0.2214], ["Si", 0.8333, 0.6667, 0.2214], ["Si", 0.8333, 0.1667, 0.2214], ["C", 0.1667, 0.6667, 0.2352], ["C", 0.3333, 0.0, 0.2352], ["C", 0.1667, 0.1667, 0.2352], ["C", 0.3333, 0.5, 0.2352], ["C", 0.5, 0.8333, 0.2352], ["C", 0.5, 0.3333, 0.2352], ["C", 0.6667, 0.6667, 0.2352], ["C", 0.8333, 0.0, 0.2352], ["C", 0.6667, 0.1667, 0.2352], ["C", 0.8333, 0.5, 0.2352], ["C", 0.0, 0.8333, 0.2352], ["C", 0.0, 0.3333, 0.2352], ["H", 0.1667, 0.6667, 0.2587], ["H", 0.3333, 0.0, 0.2587], ["H", 0.1667, 0.1667, 0.2587], ["H", 0.3333, 0.5, 0.2587], ["H", 0.5, 0.8333, 0.2587], ["H", 0.5, 0.3333, 0.2587], ["H", 0.6667, 0.6667, 0.2587], ["H", 0.8333, 0.0, 0.2587], ["H", 0.6667, 0.1667, 0.2587], ["H", 0.8333, 0.5, 0.2587], ["H", 0.0, 0.8333, 0.2587], ["H", 0.0, 0.3333, 0.2587], ["O", 0.9416, 0.6167, 0.7892], ["N", 0.8557, 0.6956, 0.9609], ["O", 0.15, 0.3677, 0.7367], ["O", 0.1601, 0.5115, 0.6894], ["Si", 0.6309, 0.4018, 0.8285], ["O", 0.2003, 0.7489, 0.8692], ["Si", 0.086, 0.4121, 0.6614], ["Si", 0.848, 0.6308, 0.7024], ["O", 0.3642, 0.65, 0.7293], ["O", 0.8651, 0.8853, 0.9169], ["O", 0.3069, 0.7879, 0.9228], ["O", 0.7914, 0.1528, 0.6356], ["O", 0.0289, 0.7842, 0.9046], ["O", 0.4745, 0.9293, 0.8744], ["Si", 0.5923, 0.9012, 0.8921], ["O", 0.1591, 0.4499, 0.865], ["Si", 0.157, 0.8216, 0.6724], ["Si", 0.0305, 0.6783, 0.7578], ["O", 0.4577, 0.2523, 0.6916], ["O", 0.9988, 0.7016, 0.6836], ["O", 0.3636, 0.0462, 0.9215], ["O", 0.6434, 0.2889, 0.6363], ["O", 0.9095, 0.6844, 0.7356], ["Si", 0.7493, 0.4093, 0.8938], ["Si", 0.187, 0.0942, 0.8508], ["O", 0.4634, 0.3275, 0.8177], ["O", 0.5118, 0.7448, 0.9094], ["Si", 0.5638, 0.6337, 0.8215], ["Al", 0.1633, 0.2201, 0.7486], ["Si", 0.7142, 0.9594, 0.8334], ["O", 0.8737, 0.0415, 0.8187], ["O", 0.7456, 0.4548, 0.7007], ["O", 0.9807, 0.249, 0.6724], ["Si", 0.4257, 0.8204, 0.6609], ["O", 0.1941, 0.1988, 0.6737], ["O", 0.524, 0.5083, 0.9626], ["Si", 0.6532, 0.1523, 0.6514], ["O", 0.2383, 0.5184, 0.9204], ["O", 0.6821, 0.8107, 0.6373], ["Si", 0.9801, 0.0076, 0.7994], ["Si", 0.2741, 0.4135, 0.8495], ["O", 0.8211, 0.1775, 0.9621], ["N", 0.6618, 0.3359, 0.8612], ["O", 0.0873, 0.5792, 0.7414], ["O", 0.4769, 0.9829, 0.9648], ["O", 0.9676, 0.7138, 0.8448], ["O", 0.6671, 0.8269, 0.7334], ["O", 0.6961, 0.5023, 0.9136], ["Si", 0.0222, 0.9428, 0.9024], ["O", 0.9081, 0.834, 0.7983], ["O", 0.6935, 0.8355, 0.9643], ["N", 0.9774, 0.2967, 0.9134], ["O", 0.3602, 0.6906, 0.6363], ["Si", 0.3319, 0.8989, 0.8557], ["O", 0.236, 0.3758, 0.815], ["Al", 0.0148, 0.686, 0.9453], ["O", 0.0348, 0.9859, 0.8682], ["Si", 0.7353, 0.2486, 0.8396], ["Si", 0.1918, 0.526, 0.7254], ["N", 0.1721, 0.8445, 0.9627], ["O", 0.5394, 0.5312, 0.6391], ["O", 0.2531, 0.2599, 0.8626], ["Si", 0.0006, 0.3858, 0.8801], ["O", 0.3144, 0.1677, 0.9664], ["O", 0.1754, 0.8313, 0.7654], ["O", 0.4329, 0.3177, 0.9209], ["Si", 0.2817, 0.1449, 0.695], ["O", 0.1371, 0.0739, 0.8161], ["O", 0.0086, 0.4814, 0.6399], ["O", 0.5015, 0.0362, 0.7772], ["O", 0.8864, 0.2807, 0.855], ["N", 0.7002, 0.586, 0.8237], ["N", 0.9413, 0.5123, 0.8868], ["O", 0.1474, 0.3373, 0.9637], ["O", 0.3165, 0.2839, 0.7694], ["O", 0.9793, 0.9904, 0.9662], ["O", 0.2847, 0.788, 0.6794], ["O", 0.2267, 0.9841, 0.6828], ["Si", 0.5148, 0.7977, 0.72], ["O", 0.6011, 0.2273, 0.7367], ["Si", 0.6163, 0.2872, 0.704], ["O", 0.149, 0.827, 0.6367], ["O", 0.4804, 0.5551, 0.7912], ["Si", 0.8008, 0.1888, 0.9269], ["Si", 0.8808, 0.6855, 0.8137], ["O", 0.9908, 0.0666, 0.765], ["Si", 0.0164, 0.1174, 0.6737], ["N", 0.0229, 0.516, 0.958], ["Al", 0.8286, 0.9973, 0.7352], ["Si", 0.3313, 0.9178, 0.9444], ["Si", 0.3723, 0.3826, 0.7967], ["Si", 0.0323, 0.6871, 0.8748], ["O", 0.1883, 0.3883, 0.6371], ["O", 0.7383, 0.6812, 0.6866], ["O", 0.3316, 0.8653, 0.8216], ["Si", 0.8416, 0.8453, 0.9518], ["O", 0.6176, 0.8041, 0.8169], ["O", 0.443, 0.5534, 0.8488], ["O", 0.6676, 0.1874, 0.6853], ["O", 0.7055, 0.9082, 0.8673], ["O", 0.2136, 0.1243, 0.7263], ["O", 0.9839, 0.025, 0.6413], ["O", 0.6403, 0.3449, 0.9628], ["Al", 0.3301, 0.9132, 0.7862], ["Si", 0.5976, 0.0793, 0.7478], ["O", 0.5279, 0.7968, 0.6835], ["O", 0.9273, 0.0245, 0.7018], ["Si", 0.3658, 0.6781, 0.9294], ["O", 0.2965, 0.0329, 0.8575], ["N", 0.5071, 0.9861, 0.6407], ["Si", 0.3111, 0.158, 0.9312], ["O", 0.7216, 0.3348, 0.8107], ["O", 0.7218, 0.2741, 0.9142], ["O", 0.76, 0.1056, 0.7481], ["O", 0.4978, 0.9396, 0.7262], ["O", 0.6943, 0.0273, 0.9148], ["Si", 0.0927, 0.417, 0.9403], ["O", 0.8211, 0.6648, 0.6358], ["Si", 0.6893, 0.6731, 0.6528], ["O", 0.1494, 0.0866, 0.9178], ["O", 0.6601, 0.0779, 0.8312], ["O", 0.3769, 0.6754, 0.9648], ["Si", 0.5775, 0.4228, 0.9406]]}, "structure_after_r2scan": {"lattice_angstrom": [[9.228, 5.328, 0.0], [-9.228, 5.328, 0.0], [0.0, 0.0, 45.497]], "sites_fractional": [["Si", 0.0012, 0.4948, 0.6042], ["Si", 0.1587, 0.8258, 0.602], ["Si", 0.9959, 0.0045, 0.6065], ["Si", 0.1708, 0.3431, 0.603], ["Si", 0.337, 0.6693, 0.6018], ["Si", 0.3329, 0.1655, 0.5965], ["Si", 0.506, 0.5062, 0.6036], ["Si", 0.6701, 0.8289, 0.6024], ["Si", 0.4995, 0.9921, 0.6028], ["Si", 0.6642, 0.3255, 0.602], ["Si", 0.8332, 0.665, 0.6011], ["Si", 0.8261, 0.1622, 0.6012], ["C", 0.1656, 0.663, 0.5886], ["C", 0.3312, 0.996, 0.5898], ["C", 0.1662, 0.1688, 0.5911], ["C", 0.3385, 0.5028, 0.5887], ["C", 0.5036, 0.8318, 0.588], ["C", 0.5001, 0.3345, 0.5896], ["C", 0.6679, 0.6647, 0.5869], ["C", 0.8331, 0.999, 0.5891], ["C", 0.661, 0.1614, 0.5868], ["C", 0.8339, 0.496, 0.5899], ["C", 0.9987, 0.8374, 0.5894], ["C", 0.9983, 0.3293, 0.5888], ["Si", 0.1657, 0.665, 0.5473], ["Si", 0.3332, 0.999, 0.5467], ["Si", 0.1655, 0.1667, 0.5472], ["Si", 0.3349, 0.5013, 0.5473], ["Si", 0.5015, 0.8334, 0.5469], ["Si", 0.5004, 0.3344, 0.5467], ["Si", 0.6663, 0.6665, 0.5465], ["Si", 0.8331, 0.999, 0.5475], ["Si", 0.6657, 0.1652, 0.5464], ["Si", 0.8341, 0.4988, 0.5476], ["Si", 0.9989, 0.8345, 0.5476], ["Si", 0.9997, 0.3331, 0.5474], ["C", 0.1667, 0.5, 0.5333], ["C", 0.3333, 0.8333, 0.5333], ["C", 0.1667, 1.0, 0.5333], ["C", 0.3333, 0.3333, 0.5333], ["C", 0.5, 0.6667, 0.5333], ["C", 0.5, 0.1667, 0.5333], ["C", 0.6667, 0.5, 0.5333], ["C", 0.8333, 0.8333, 0.5333], ["C", 0.6667, 1.0, 0.5333], ["C", 0.8333, 0.3333, 0.5333], ["C", 0.0, 0.6667, 0.5333], ["C", 0.0, 0.1667, 0.5333], ["Si", 0.1667, 0.5, 0.4916], ["Si", 0.3333, 0.8333, 0.4916], ["Si", 0.1667, 1.0, 0.4916], ["Si", 0.3333, 0.3333, 0.4916], ["Si", 0.5, 0.6667, 0.4916], ["Si", 0.5, 0.1667, 0.4916], ["Si", 0.6667, 0.5, 0.4916], ["Si", 0.8333, 0.8333, 0.4916], ["Si", 0.6667, 1.0, 0.4916], ["Si", 0.8333, 0.3333, 0.4916], ["Si", 0.0, 0.6667, 0.4916], ["Si", 0.0, 0.1667, 0.4916], ["C", 0.1667, 0.6667, 0.4778], ["C", 0.3333, 0.0, 0.4778], ["C", 0.1667, 0.1667, 0.4778], ["C", 0.3333, 0.5, 0.4778], ["C", 0.5, 0.8333, 0.4778], ["C", 0.5, 0.3333, 0.4778], ["C", 0.6667, 0.6667, 0.4778], ["C", 0.8333, 0.0, 0.4778], ["C", 0.6667, 0.1667, 0.4778], ["C", 0.8333, 0.5, 0.4778], ["C", 0.0, 0.8333, 0.4778], ["C", 0.0, 0.3333, 0.4778], ["Si", 0.1667, 0.6667, 0.4363], ["Si", 0.3333, 0.0, 0.4363], ["Si", 0.1667, 0.1667, 0.4363], ["Si", 0.3333, 0.5, 0.4363], ["Si", 0.5, 0.8333, 0.4363], ["Si", 0.5, 0.3333, 0.4363], ["Si", 0.6667, 0.6667, 0.4363], ["Si", 0.8333, 0.0, 0.4363], ["Si", 0.6667, 0.1667, 0.4363], ["Si", 0.8333, 0.5, 0.4363], ["Si", 0.0, 0.8333, 0.4363], ["Si", 0.0, 0.3333, 0.4363], ["C", 1.0, 0.5, 0.4226], ["C", 0.1667, 0.8333, 0.4226], ["C", 0.0, 0.0, 0.4226], ["C", 0.1667, 0.3333, 0.4226], ["C", 0.3333, 0.6667, 0.4226], ["C", 0.3333, 0.1667, 0.4226], ["C", 0.5, 0.5, 0.4226], ["C", 0.6667, 0.8333, 0.4226], ["C", 0.5, 1.0, 0.4226], ["C", 0.6667, 0.3333, 0.4226], ["C", 0.8333, 0.6667, 0.4226], ["C", 0.8333, 0.1667, 0.4226], ["Si", 1.0, 0.5, 0.381], ["Si", 0.1667, 0.8333, 0.381], ["Si", 0.0, 0.0, 0.381], ["Si", 0.1667, 0.3333, 0.381], ["Si", 0.3333, 0.6667, 0.381], ["Si", 0.3333, 0.1667, 0.381], ["Si", 0.5, 0.5, 0.381], ["Si", 0.6667, 0.8333, 0.381], ["Si", 0.5, 1.0, 0.381], ["Si", 0.6667, 0.3333, 0.381], ["Si", 0.8333, 0.6667, 0.381], ["Si", 0.8333, 0.1667, 0.381], ["C", 0.1667, 0.6667, 0.3671], ["C", 0.3333, 0.0, 0.3671], ["C", 0.1667, 0.1667, 0.3671], ["C", 0.3333, 0.5, 0.3671], ["C", 0.5, 0.8333, 0.3671], ["C", 0.5, 0.3333, 0.3671], ["C", 0.6667, 0.6667, 0.3671], ["C", 0.8333, 0.0, 0.3671], ["C", 0.6667, 0.1667, 0.3671], ["C", 0.8333, 0.5, 0.3671], ["C", 0.0, 0.8333, 0.3671], ["C", 0.0, 0.3333, 0.3671], ["H", 0.1667, 0.6667, 0.3436], ["H", 0.3333, 0.0, 0.3436], ["H", 0.1667, 0.1667, 0.3436], ["H", 0.3333, 0.5, 0.3436], ["H", 0.5, 0.8333, 0.3436], ["H", 0.5, 0.3333, 0.3436], ["H", 0.6667, 0.6667, 0.3436], ["H", 0.8333, 0.0, 0.3436], ["H", 0.6667, 0.1667, 0.3436], ["H", 0.8333, 0.5, 0.3436], ["H", 0.0, 0.8333, 0.3436], ["H", 0.0, 0.3333, 0.3436], ["Si", 0.0043, 0.5017, 0.9972], ["Si", 0.168, 0.8369, 0.0004], ["Si", 0.9983, 0.0005, 0.0019], ["Si", 0.1626, 0.3333, 0.0], ["Si", 0.3402, 0.6679, 0.0001], ["Si", 0.3292, 0.1667, 0.0017], ["Si", 0.5038, 0.5014, 0.9992], ["Si", 0.6698, 0.8342, 0.0006], ["Si", 0.4961, 0.9981, 0.0008], ["Si", 0.6613, 0.3348, 0.9989], ["Si", 0.8369, 0.6697, 0.9994], ["Si", 0.8294, 0.1677, 0.9988], ["C", 0.1701, 0.6677, 0.013], ["C", 0.3331, 0.0021, 0.0148], ["C", 0.164, 0.1684, 0.0142], ["C", 0.3343, 0.4984, 0.013], ["C", 0.5034, 0.835, 0.014], ["C", 0.4978, 0.334, 0.0141], ["C", 0.6681, 0.6668, 0.0138], ["C", 0.832, 0.0038, 0.0143], ["C", 0.6637, 0.1682, 0.0124], ["C", 0.8345, 0.5, 0.0117], ["C", 0.0011, 0.8345, 0.015], ["C", 0.9968, 0.3338, 0.0131], ["Si", 0.167, 0.6663, 0.0547], ["Si", 0.333, 0.0001, 0.0557], ["Si", 0.1658, 0.167, 0.0555], ["Si", 0.3336, 0.4994, 0.0549], ["Si", 0.5008, 0.8335, 0.0554], ["Si", 0.4997, 0.3337, 0.0553], ["Si", 0.667, 0.6664, 0.0552], ["Si", 0.8328, 0.001, 0.0554], ["Si", 0.6662, 0.1671, 0.0547], ["Si", 0.8339, 0.5001, 0.0543], ["Si", 0.0001, 0.8331, 0.0556], ["Si", 0.999, 0.3336, 0.0548], ["C", 0.1667, 0.5, 0.0691], ["C", 0.3333, 0.8333, 0.0691], ["C", 0.1667, 1.0, 0.0691], ["C", 0.3333, 0.3333, 0.0691], ["C", 0.5, 0.6667, 0.0691], ["C", 0.5, 0.1667, 0.0691], ["C", 0.6667, 0.5, 0.0691], ["C", 0.8333, 0.8333, 0.0691], ["C", 0.6667, 1.0, 0.0691], ["C", 0.8333, 0.3333, 0.0691], ["C", 0.0, 0.6667, 0.0691], ["C", 0.0, 0.1667, 0.0691], ["Si", 0.1667, 0.5, 0.1107], ["Si", 0.3333, 0.8333, 0.1107], ["Si", 0.1667, 1.0, 0.1107], ["Si", 0.3333, 0.3333, 0.1107], ["Si", 0.5, 0.6667, 0.1107], ["Si", 0.5, 0.1667, 0.1107], ["Si", 0.6667, 0.5, 0.1107], ["Si", 0.8333, 0.8333, 0.1107], ["Si", 0.6667, 1.0, 0.1107], ["Si", 0.8333, 0.3333, 0.1107], ["Si", 0.0, 0.6667, 0.1107], ["Si", 0.0, 0.1667, 0.1107], ["C", 0.1667, 0.6667, 0.1245], ["C", 0.3333, 0.0, 0.1245], ["C", 0.1667, 0.1667, 0.1245], ["C", 0.3333, 0.5, 0.1245], ["C", 0.5, 0.8333, 0.1245], ["C", 0.5, 0.3333, 0.1245], ["C", 0.6667, 0.6667, 0.1245], ["C", 0.8333, 0.0, 0.1245], ["C", 0.6667, 0.1667, 0.1245], ["C", 0.8333, 0.5, 0.1245], ["C", 0.0, 0.8333, 0.1245], ["C", 0.0, 0.3333, 0.1245], ["Si", 0.1667, 0.6667, 0.166], ["Si", 0.3333, 0.0, 0.166], ["Si", 0.1667, 0.1667, 0.166], ["Si", 0.3333, 0.5, 0.166], ["Si", 0.5, 0.8333, 0.166], ["Si", 0.5, 0.3333, 0.166], ["Si", 0.6667, 0.6667, 0.166], ["Si", 0.8333, 0.0, 0.166], ["Si", 0.6667, 0.1667, 0.166], ["Si", 0.8333, 0.5, 0.166], ["Si", 0.0, 0.8333, 0.166], ["Si", 0.0, 0.3333, 0.166], ["C", 1.0, 0.5, 0.1797], ["C", 0.1667, 0.8333, 0.1797], ["C", 0.0, 0.0, 0.1797], ["C", 0.1667, 0.3333, 0.1797], ["C", 0.3333, 0.6667, 0.1797], ["C", 0.3333, 0.1667, 0.1797], ["C", 0.5, 0.5, 0.1797], ["C", 0.6667, 0.8333, 0.1797], ["C", 0.5, 1.0, 0.1797], ["C", 0.6667, 0.3333, 0.1797], ["C", 0.8333, 0.6667, 0.1797], ["C", 0.8333, 0.1667, 0.1797], ["Si", 1.0, 0.5, 0.2214], ["Si", 0.1667, 0.8333, 0.2214], ["Si", 0.0, 0.0, 0.2214], ["Si", 0.1667, 0.3333, 0.2214], ["Si", 0.3333, 0.6667, 0.2214], ["Si", 0.3333, 0.1667, 0.2214], ["Si", 0.5, 0.5, 0.2214], ["Si", 0.6667, 0.8333, 0.2214], ["Si", 0.5, 1.0, 0.2214], ["Si", 0.6667, 0.3333, 0.2214], ["Si", 0.8333, 0.6667, 0.2214], ["Si", 0.8333, 0.1667, 0.2214], ["C", 0.1667, 0.6667, 0.2352], ["C", 0.3333, 0.0, 0.2352], ["C", 0.1667, 0.1667, 0.2352], ["C", 0.3333, 0.5, 0.2352], ["C", 0.5, 0.8333, 0.2352], ["C", 0.5, 0.3333, 0.2352], ["C", 0.6667, 0.6667, 0.2352], ["C", 0.8333, 0.0, 0.2352], ["C", 0.6667, 0.1667, 0.2352], ["C", 0.8333, 0.5, 0.2352], ["C", 0.0, 0.8333, 0.2352], ["C", 0.0, 0.3333, 0.2352], ["H", 0.1667, 0.6667, 0.2587], ["H", 0.3333, 0.0, 0.2587], ["H", 0.1667, 0.1667, 0.2587], ["H", 0.3333, 0.5, 0.2587], ["H", 0.5, 0.8333, 0.2587], ["H", 0.5, 0.3333, 0.2587], ["H", 0.6667, 0.6667, 0.2587], ["H", 0.8333, 0.0, 0.2587], ["H", 0.6667, 0.1667, 0.2587], ["H", 0.8333, 0.5, 0.2587], ["H", 0.0, 0.8333, 0.2587], ["H", 0.0, 0.3333, 0.2587], ["O", 0.9394, 0.6003, 0.7899], ["N", 0.8551, 0.692, 0.9613], ["O", 0.151, 0.3532, 0.7355], ["O", 0.1618, 0.5093, 0.6894], ["Si", 0.6282, 0.3862, 0.8282], ["O", 0.1983, 0.7361, 0.8699], ["Si", 0.085, 0.4096, 0.6615], ["Si", 0.8444, 0.6232, 0.7031], ["O", 0.3616, 0.64, 0.7301], ["O", 0.865, 0.8781, 0.9169], ["O", 0.3109, 0.7852, 0.9231], ["O", 0.7903, 0.1515, 0.6361], ["O", 0.0267, 0.7734, 0.9047], ["O", 0.4734, 0.9177, 0.8748], ["Si", 0.5925, 0.8917, 0.8924], ["O", 0.1561, 0.433, 0.8652], ["Si", 0.1527, 0.8192, 0.6719], ["Si", 0.0272, 0.6609, 0.7585], ["O", 0.4536, 0.2426, 0.6926], ["O", 0.9973, 0.7021, 0.6848], ["O", 0.3637, 0.042, 0.9216], ["O", 0.6412, 0.2865, 0.6369], ["O", 0.9055, 0.6687, 0.7366], ["Si", 0.7462, 0.3977, 0.8937], ["Si", 0.1859, 0.0797, 0.8502], ["O", 0.4609, 0.3128, 0.8173], ["O", 0.5125, 0.7359, 0.9101], ["Si", 0.5614, 0.6179, 0.8215], ["Al", 0.1604, 0.2026, 0.7478], ["Si", 0.7126, 0.9455, 0.8338], ["O", 0.8722, 0.0264, 0.819], ["O", 0.7417, 0.4473, 0.701], ["O", 0.9768, 0.2486, 0.6732], ["Si", 0.4215, 0.819, 0.6616], ["O", 0.1918, 0.2064, 0.6777], ["O", 0.5245, 0.5038, 0.9628], ["Si", 0.6516, 0.1497, 0.6517], ["O", 0.2356, 0.5143, 0.9207], ["O", 0.6823, 0.8085, 0.638], ["Si", 0.9775, 0.9929, 0.7992], ["Si", 0.2712, 0.398, 0.8493], ["O", 0.8184, 0.1719, 0.9626], ["N", 0.6582, 0.3217, 0.8612], ["O", 0.0823, 0.5597, 0.7423], ["O", 0.4748, 0.9796, 0.9652], ["O", 0.9656, 0.7031, 0.845], ["O", 0.6636, 0.8181, 0.7337], ["O", 0.6944, 0.4925, 0.9135], ["Si", 0.021, 0.9326, 0.9021], ["O", 0.9056, 0.8194, 0.7981], ["O", 0.6942, 0.8323, 0.9647], ["N", 0.9758, 0.289, 0.9141], ["O", 0.3536, 0.6893, 0.637], ["Si", 0.3304, 0.8838, 0.8558], ["O", 0.2335, 0.3605, 0.8148], ["Al", 0.0131, 0.6811, 0.9457], ["O", 0.0342, 0.9737, 0.868], ["Si", 0.7321, 0.234, 0.8398], ["Si", 0.1903, 0.5131, 0.7255], ["N", 0.1717, 0.8399, 0.9628], ["O", 0.538, 0.5285, 0.6394], ["O", 0.2521, 0.2449, 0.8623], ["Si", 0.9978, 0.3735, 0.8803], ["O", 0.3118, 0.1624, 0.9664], ["O", 0.1727, 0.813, 0.7661], ["O", 0.4303, 0.313, 0.9212], ["Si", 0.2769, 0.1375, 0.6952], ["O", 0.135, 0.0592, 0.8156], ["O", 0.0082, 0.4792, 0.6401], ["O", 0.4959, 0.0282, 0.7783], ["O", 0.8817, 0.2652, 0.8558], ["N", 0.6979, 0.5708, 0.8239], ["N", 0.9382, 0.5002, 0.8867], ["O", 0.1452, 0.3341, 0.9642], ["O", 0.3128, 0.2699, 0.7688], ["O", 0.9774, 0.9862, 0.9664], ["O", 0.2845, 0.7947, 0.681], ["O", 0.2182, 0.9883, 0.6769], ["Si", 0.5108, 0.7893, 0.7206], ["O", 0.5997, 0.2198, 0.7374], ["Si", 0.6134, 0.2792, 0.7048], ["O", 0.1409, 0.805, 0.6365], ["O", 0.4773, 0.5407, 0.7912], ["Si", 0.7995, 0.1806, 0.9273], ["Si", 0.8782, 0.6714, 0.8138], ["O", 0.9869, 0.0539, 0.7649], ["Si", 0.0146, 0.1185, 0.6748], ["N", 0.0219, 0.5124, 0.9584], ["Al", 0.8242, 0.9896, 0.7361], ["Si", 0.3308, 0.9135, 0.9445], ["Si", 0.3696, 0.3677, 0.7963], ["Si", 0.0297, 0.6749, 0.8749], ["O", 0.1853, 0.3821, 0.6376], ["O", 0.7345, 0.6741, 0.6873], ["O", 0.3307, 0.8462, 0.8218], ["Si", 0.8412, 0.8409, 0.9518], ["O", 0.6159, 0.7888, 0.8177], ["O", 0.44, 0.5379, 0.8487], ["O", 0.6652, 0.1811, 0.6859], ["O", 0.7061, 0.8982, 0.8678], ["O", 0.2083, 0.0977, 0.7268], ["O", 0.9897, 0.0301, 0.642], ["O", 0.6384, 0.3398, 0.9631], ["Al", 0.3269, 0.8973, 0.7868], ["Si", 0.5932, 0.0709, 0.7491], ["O", 0.5215, 0.7909, 0.684], ["O", 0.9235, 0.0225, 0.7025], ["Si", 0.3656, 0.6725, 0.9298], ["O", 0.2948, 0.0179, 0.857], ["N", 0.5059, 0.9839, 0.6413], ["Si", 0.3094, 0.1523, 0.9311], ["O", 0.7194, 0.3192, 0.8107], ["O", 0.7193, 0.2648, 0.9148], ["O", 0.7546, 0.0948, 0.7499], ["O", 0.4937, 0.9304, 0.7275], ["O", 0.6935, 0.0183, 0.9153], ["Si", 0.0904, 0.4126, 0.9406], ["O", 0.8202, 0.6631, 0.6365], ["Si", 0.6877, 0.6695, 0.6533], ["O", 0.147, 0.0765, 0.9178], ["O", 0.658, 0.0634, 0.8314], ["O", 0.3769, 0.6705, 0.9651], ["Si", 0.5762, 0.4171, 0.9407]]}, "definitions": "The barrier for holes is the channel's valence edge less the insulator's, and that for electrons is the insulator's conduction edge less the channel's. By our own rule, the glass's valence edge passes over one filled level for every 20 anions, which in oxides usually puts it 0.2 to 0.7 eV under the highest, and with nitrogen can put it further. Its conduction edge passes over up to as many empty levels that are spread over fewer than ten atoms.", "run_times": ["r²SCAN and HSE06 on the channel's crystal (8 atoms): 8 s on 16 vCPUs (Intel Xeon).", "melt, quench and vibrations of the glass with PET-MAD, 6 runs (117 atoms): 2,857 to 3,039 s each on 4 vCPUs (AMD EPYC).", "r²SCAN relaxation of the glass in the DFT code, 6 runs (117 atoms): 100 to 266 s each on 16 vCPUs (AMD EPYC, Intel Xeon).", "levels of the glass in the DFT code, once with HSE06 and twice with dielectric-dependent PBE0, 6 runs (117 atoms): 205 to 927 s each on 16 vCPUs (AMD EPYC, Intel Xeon).", "melt and quench of the insulator on the channel with PET-MAD, 10 runs (291 atoms): 1,005 to 1,940 s each on 16 vCPUs (AMD EPYC, Intel Xeon).", "r²SCAN relaxation of the stack in the DFT code, 10 runs (387 atoms): 140 to 249 s each on 16 vCPUs (AMD EPYC, Intel Xeon)."]}